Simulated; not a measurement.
{"property": "XPS core-level shifts at a defect", "host": "zinc-blende CdTe", "formula": "CdTe", "space_group": "F-43m", "defect": "Ag on a site of Cd next to In on a site of Cd", "symbol": "Ag_Cd–In_Cd(0)", "charge": 0, "series": ["Core-level shifts of Ag in zinc-blende CdTe", "Core-level shifts of In in zinc-blende CdTe", "Core-level shifts of the host's atoms around a guest on a site of Cd next to In on a site of Cd in zinc-blende CdTe"], "method": "Every value is calculated by DFT, and not measured, in the plane-wave PAW program VASP 6.6.1. The cell has 216 sites, on a lattice from r²SCAN in our DFT code, with one mean-value k-point, a cutoff of 320 eV and the PAW files Ag, Cd, In_d and Te_GW. The start is the lowest state of this charge in an earlier search of many sites, shapes and spins, in r²SCAN and HSE06. Its relaxation is in the meta-GGA r²SCAN, as a closed shell. That state's bonds, charges and core levels are used to choose at most three atoms, within 5.5 Å of the defect. On that structure, r²SCAN, the screened hybrid HSE06 and the GGA PBEsol give each one's binding energy as the difference of two total energies (ΔSCF), without and with a whole core hole. Its electron leaves the cell, the valence electrons relax, and the atoms and the other core electrons are held. The hole has no spin, and there is no spin–orbit coupling. Such an energy holds a constant of the PAW file, so only its shift is given, from a reference in the same supercell. Our own code aligns each cell with the perfect one by its far atoms' core levels, and takes out the potential of a charged defect's images, as Kumagai and Oba's point charges (Phys. Rev. B 89, 195205) in the crystal's calculated static permittivity. Bader charges are from critic2, with the smooth valence density summed in the whole density's basins, so they can differ from all-electron ones. The warm-ups start from neutral atoms' density, which in a charged cell draws a harmless warning from VASP's mixer (BRMIX).", "definitions": "A positive shift is to a higher binding energy. It's that between two peaks of one sample, with one Fermi level, in the limit of few defects. A defect that moves the Fermi level also moves all the peaks together, which isn't counted. A charged defect's own potential is counted, with no screening by free carriers or by a nearby defect of the other sign. The initial-state part is from the Kohn–Sham core level in the ground state, and the screening part is the rest, which is negative where the electrons screen the hole better than at the reference. The final state is the one that an SCF with a closed shell reached, and there are no satellites, widths or intensities. Few atoms lie beside a dilute defect, so a shift doesn't show that its peak could be seen. A small v is a vacancy.", "lab_check": "This method missed its lab check, whose mark was a mean miss of 25%. On 36 shifts of a host's atom with one or two known bonds changed, r²SCAN's mean miss was 0.63 eV, or 56% of the measured shifts' mean size (59% in HSE06 and 52% in PBEsol). Of the 34 that were measured at 0.3 eV or more, it gave 33 the right sign and 1 almost no shift, but it gave the smaller shift of Si–H in silicon the wrong sign. All are lines of O, C, Si, Ge or As, so no metal's line was checked, and none was measured at a lone defect in a bulk crystal. They are of the same bond at a surface, at an interface or in a film, where its strain, screening and charge differ. Our shift was too large in 13 of the 14 where our defect was charged (mostly O–H), and too small in 15 of the 22 where it was neutral. On 6 shifts between two forms of a guest, mostly in heavily doped or implanted samples, r²SCAN's mean miss was 2.55 eV (89%), with every sign right. Most of that miss is from two shifts in SiO₂ between forms of opposite charge, which it made about 2.5 times too large.", "known_error": "In our tests in r²SCAN, a cell about twice as large moved 35 shifts at 16 charged defects by a mean 0.02 eV (1.5% of their mean size) and at most 0.08, and 12 shifts at 6 neutral ones by a mean 0.04 eV (6%) and at most 0.15, at a deep defect in silicon. A cutoff of 600 eV with harder PAW files for the light elements moved 20 shifts by a mean 0.01 eV (0.7%). Like atoms' core levels in the perfect cells differ by up to 0.04 eV, and mostly by under 0.01, so a shift of under 0.1 eV means little. Searching 61 defects again, with three times the random moves, found a lower state at 7 of their 183 stable charges (4%).", "lines": [{"line": "Ag 3d", "atom": "Ag1", "which": "the defect's own Ag", "neighbours_in_r²SCAN": "4 Te at 2.78 to 2.82 Å", "Bader_charge_in_r²SCAN_e": 0.14, "against": "the line of Ag_Cd(-1) in the same crystal", "shift_eV": {"r²SCAN": 0.32, "HSE06": 0.32, "PBEsol": 0.3}, "agreement_between_methods": "The three methods agree on the sign. They span 0.02 eV, or 6% of their mean size.", "parts_in_r²SCAN_eV": {"initial_state": 0.33, "screening": -0.01}, "alignment_and_images_included_in_r²SCAN_eV": 0.21, "reference_sites_in_r²SCAN": [{"neighbours": "4 Te at 2.79 Å", "Bader_charge_e": 0.14}]}, {"line": "In 3d", "atom": "In2", "which": "the defect's own In", "neighbours_in_r²SCAN": "4 Te at 2.80 to 2.84 Å", "Bader_charge_in_r²SCAN_e": 0.82, "against": "the line of In_Cd(+1) in the same crystal", "shift_eV": {"r²SCAN": -0.32, "HSE06": -0.32, "PBEsol": -0.29}, "agreement_between_methods": "The three methods agree on the sign. They span 0.03 eV, or 10% of their mean size.", "parts_in_r²SCAN_eV": {"initial_state": -0.31, "screening": -0.01}, "alignment_and_images_included_in_r²SCAN_eV": -0.18, "reference_sites_in_r²SCAN": [{"neighbours": "4 Te at 2.83 Å", "Bader_charge_e": 0.83}]}, {"line": "Te 3d", "atom": "Te6", "which": "the Te whose bonds the defect changes most, or one of several such, which is on or near a site of its own, 2.8 Å from the nearest part of the defect", "neighbours_in_r²SCAN": "1 In at 2.80 Å, 1 Ag at 2.82 Å and 2 Cd at 2.85 to 2.86 Å", "Bader_charge_in_r²SCAN_e": -0.52, "against": "the line of Te in the perfect crystal", "shift_eV": {"r²SCAN": 0.12, "HSE06": 0.13, "PBEsol": 0.11}, "agreement_between_methods": "The three methods agree on the sign. They span 0.02 eV, or 17% of their mean size.", "parts_in_r²SCAN_eV": {"initial_state": 0.16, "screening": -0.04}, "alignment_and_images_included_in_r²SCAN_eV": 0.03, "reference_sites_in_r²SCAN": [{"neighbours": "4 Cd at 2.84 Å", "Bader_charge_e": -0.6}]}], "structure_in_r²SCAN": {"shape": "One Ag lies on a 4-fold site of Cd, with 4 Te at 2.78 to 2.82 Å. One In lies on a 4-fold site of Cd, with 4 Te at 2.80 to 2.84 Å. Those two atoms are 4.62 Å apart.", "largest_force_eV_per_Å": 0.02, "triplet_above_the_closed_shell_at_this_structure_and_k_point_eV": 1.58, "nearest_and_most_shifted_atoms": {"columns": "atom, x, y and z (Å from the defect's middle), Bader charge (e), and initial-state shift (eV; Ag 3d, Cd 3d, In 3d and Te 3d) from its own site in the perfect crystal, or for one of the defect's own atoms from its reference", "rows": ["Ag1 -1.634 0.029 1.634 +0.14 +0.33", "In2 1.634 -0.029 -1.634 +0.82 -0.31", "Te3 -3.249 1.611 0.019 -0.53 -0.25", "Te4 -0.018 1.611 3.251 -0.53 -0.25", "Te5 -3.227 -1.606 3.225 -0.53 -0.28", "Te6 -0.002 -1.598 0.004 -0.52 +0.16", "Te7 0.020 1.639 -3.267 -0.60 +0.33", "Te8 3.268 1.637 -0.018 -0.60 +0.33", "Te9 3.295 -1.626 -3.293 -0.60 +0.36", "Cd10 1.580 3.285 1.695 +0.59 -0.02", "Cd11 -1.694 3.285 -1.580 +0.59 -0.02", "Cd12 -4.872 -0.033 4.872 +0.59 -0.14", "Cd13 -1.610 -3.263 -1.668 +0.59 +0.02", "Cd14 1.669 -3.263 1.612 +0.59 +0.02", "Cd15 -4.887 3.265 1.596 +0.59 -0.13", "Cd16 -1.594 3.264 4.888 +0.59 -0.13"]}, "references": {"Ag_Cd(-1)": "One Ag lies on a 4-fold site of Cd, with 4 Te at 2.79 Å.", "In_Cd(+1)": "One In lies on a 4-fold site of Cd, with 4 Te at 2.83 Å."}, "primitive_cell_Å": ["3.2787 -3.2787 0.0000", "-3.2787 0.0000 -3.2787", "3.2787 3.2787 0.0000"], "supercell_matrix": [[-3, -6, -3], [-3, 0, 3], [-3, 0, -3]], "nearest_image_Å": 19.7}, "run_times": ["r²SCAN relaxation in VASP, with core levels and a triplet's single point, 3 runs (216 atoms): 1,960 to 4,125 s each on 16 vCPUs (AMD EPYC, Intel Xeon).", "r²SCAN relaxation of the perfect cell in VASP, with core levels (216 atoms): 1,719 s on 16 vCPUs (AMD EPYC).", "r²SCAN single point in VASP, and its Bader charges in critic2, 4 runs (216 atoms): 969 to 2,111 s each on 16 vCPUs (AMD EPYC, Intel Xeon).", "r²SCAN single points without a core hole and with each, in VASP, from a semilocal warm-up, 4 runs (216 atoms): 2,704 to 7,445 s each on 16 vCPUs (Intel Xeon).", "HSE06 single point without a core hole, in VASP, from a semilocal warm-up, 4 runs (216 atoms): 4,772 to 5,639 s each on 16 vCPUs (AMD EPYC, Intel Xeon).", "HSE06 single point with a core hole, in VASP, from a semilocal warm-up, 6 runs (216 atoms): 4,794 to 10,056 s each on 16 vCPUs (AMD EPYC, Intel Xeon).", "PBEsol single points without a core hole and with each, in VASP, from a semilocal warm-up, 4 runs (216 atoms): 1,020 to 2,601 s each on 16 vCPUs (AMD EPYC, Intel Xeon).", "PBEsol single point without a core hole, in VASP, from a semilocal warm-up (216 atoms): 646 s on 16 vCPUs (Intel Xeon)."]}